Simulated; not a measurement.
{"formula": "LaPtAl6", "space_group": "P4/mmm", "property": "orbital make-up of the electronic states", "method": {"name": "r²SCAN, with Löwdin's projections of the states", "program": "our DFT code", "known_error": "In our tests on 61 crystals, our DFT code and VASP agreed within 0.05 eV on a centre and 1 point on a share nine times in ten, but another choice of orbitals often changes a share by 10 to 60% of itself, and typically moves a centre by 0.1 eV, or by 0.3 for an early metal's d and 0.7 for a metal's p."}, "notes": ["Our DFT code projects the states on free atoms' orbitals, made orthogonal by Löwdin's method, and our own script averages over energy, so counts and shares are approximate.", "A shell's centre is the mean energy of the middle 80% of its filled states, over all its element's atoms, and its marks are the means around their 10% and 90% points. Its count includes its share of the bonds, so a formally empty shell has one too.", "Energies are from the Fermi level, and states are counted down to −12 eV, or −17 for La 5d and Al 3p. A shell may have gaps between its marks, so its centre is a mean and needn't be a level. Weight in a distant band can pull a mark far out, and the centre too.", "Densities of states are of both spins, and are converged to about 5%, except beside narrow peaks and in dips. Those at the Fermi level are averaged over about 0.1 eV, so beside a steep edge they take in its tail.", "The rest of the states lies in shells that aren't named, such as most elements' outer s, or in no orbital, as between the atoms. Most metals' empty p shells aren't projected on, so their neighbours' counts and shares take in part of that weight.", "The d shell of La is wide enough to take in part of the neighbours' states, so its weight in the filled states and at the Fermi level can be too high.", "The f shell of La is empty in the free atom, so its count is mixed in from other states, and its weight in the filled states and at the Fermi level depends much on the projection.", "These states are calculated without spin–orbit coupling, which would split Pt 5d."], "values": {"filled_shells": {"La 5d": {"electrons_per_atom": 2.2, "centre_eV": -2.47, "lower_mark_eV": -6.2, "upper_mark_eV": -0.6}, "La 4f": {"electrons_per_atom": 0.2, "centre_eV": -1.39, "lower_mark_eV": -4.2, "upper_mark_eV": -0.2}, "Pt 5d": {"electrons_per_atom": 9.0, "centre_eV": -4.66, "lower_mark_eV": -6.1, "upper_mark_eV": -2.7}, "Al 3p": {"electrons_per_atom": 2.1, "centre_eV": -3.44, "lower_mark_eV": -7.5, "upper_mark_eV": -0.9}}, "states_at_the_fermi_level_per_eV_per_atom": 0.22, "mean_states_per_eV_per_atom_in_ranges_from_the_fermi_level": {"−1.5 to 0 eV": 0.33, "−0.3 to 0 eV": 0.24, "0 to 0.3 eV": 0.2, "0 to 1.5 eV": 0.41}, "shares_at_the_fermi_level_percent": {"Al 3p": 58, "La 5d": 16, "La 4f": 7, "Pt 5d": 3, "the rest": 17}, "states_at_the_fermi_level_per_eV_per_atom_of_its_element": {"La 5d": 0.28, "La 4f": 0.13, "Pt 5d": 0.047, "Al 3p": 0.17}}, "structure": {"cell": {"a": 4.318, "c": 8.378}, "sites": [["La", "1a", 0, 0, 0], ["Pt", "1b", 0, 0, 0.5], ["Al", "2h", 0.5, 0.5, 0.1495], ["Al", "4i", 0, 0.5, 0.3358]], "relaxed_in": "r²SCAN", "starting_structure": "a calculated one from the Alexandria database"}, "ground_state": {"method": "r²SCAN", "program": "our DFT code", "energy_above_hull_meV_per_atom": 0, "magnetic_order": "none"}, "notes_on_the_results": {"notes": ["Within 1.5 eV of the Fermi level the density of states, per eV and atom and averaged over about 0.1 eV, is highest (0.80) at +1.25 eV. Within 1.5 eV of the Fermi level it is lowest (0.17) at +0.30 eV."]}, "run_times": {"this_property": ["Our DFT code, r²SCAN single point with density of states (8 atoms, 320 k-points, 1,800-point k-mesh for the density of states): 8 s on 16 vCPUs (AMD EPYC)."]}}